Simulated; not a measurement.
{"material": "amorphous SiO₂/largely crystalline HfO₂ with an oxide layer of 75% Be and 25% Ge", "family": "dipole layers between amorphous silica and largely crystalline hafnia", "design": {"dopant": "Be", "codopant": "Ge", "share": 25}, "added_cations_1e14_per_cm2": {"Be": 5.44, "Ge": 1.81}, "method": "Learned potentials made this structure. NEP89 quenched the two films, and PET-MAD relaxed them, and then, with every mass set to 25 u, melted the middle of the stack at 5000 K, held it at 3200 K for 4.5 ps, cooled it to 1400 K in 9 ps and then to 100 K, and relaxed it. r²SCAN at 500 eV (PAW, Γ point, dipole correction) then relaxed it for up to 12 steps, towards 0.12 eV/Å. Atoms tagged 0 stayed where the potentials put them, and those tagged 2 moved as one body. The undoped stacks' and crystalline oxides' values were calculated beforehand in the DFT code, with the same PAW files. A threshold shift is the vacuum step of a blank, which is the same stack with a layer of HfO₂, less this stack's.", "check_against_measurements": "This method missed its check: for six elements, differences between mean shifts were 0.32 V off, where 0.25 was allowed and predicting no change gives 0.44. That supports a large change's direction, and not its size. The other quantities are unchecked. No measured shift was compared for Be. No measured shift was compared for Ge.", "limits": "There is no silicon channel, gate metal or fixed charge, and the layer was put at the interface by hand. The potentials have no explicit long-range electrostatics. PET-MAD's energies favour large dipoles more than r²SCAN's do, so it probably exaggerates differences between layers. The slab's free faces can set its gap. The melt's height is fixed by an assumed volume for each oxide, which the added thickness mostly repeats.", "note": "This is one small glass. Its step scatters from glass to glass by 0.6 to 1.2 V, depending on the layer, so only the mean of many is a prediction. A state's shares are as the DFT code divides it among the atoms, and another division would give other shares.", "zero_of_the_shifts": "The blank only adds HfO₂ to HfO₂, which should shift nothing, yet its vacuum step lies 0.26 ± 0.05 V from that of the stack with no layer, for an unknown cause. So the zero of these shifts is unsure by about that much, and those from the blank were mostly more negative than the measured ones.", "threshold_shift_of_all_cells_V": {"mean": 0.095, "standard_error": 0.079, "cells": 124, "mean_from_the_stack_with_no_layer": 0.355}, "r2SCAN": {"vacuum_step_hafnia_less_silica_eV": -2.765, "slab_gap_eV": 3.212, "highest_filled_state_shares": {"O": 0.95, "Si": 0.04, "Hf": 0.0, "Be": 0.02, "Ge": 0.0}, "lowest_empty_state_shares": {"O": 0.4, "Si": 0.0, "Hf": 0.6, "Be": 0.0, "Ge": 0.0}, "threshold_shift_V": 1.157, "largest_force_left_eV_per_angstrom": 0.092, "dopants": {"Be": {"effective_coordination_number": 2.98, "oxygen_bond_angstrom": 1.564, "share_of_its_oxygens_on_Si": 0.33, "share_of_its_oxygens_on_Hf": 0.6}, "Ge": {"effective_coordination_number": 4.83, "oxygen_bond_angstrom": 1.825, "share_of_its_oxygens_on_Si": 0.2, "share_of_its_oxygens_on_Hf": 0.7}}, "Si_O_Si_bridges": 43, "oxygens_on_one_Si": 11, "O_O_bonds": 0}, "structure_from_the_learned_potentials": {"cell_angstrom": [10.5, 10.5, 28.0], "elements": "O O O Si O Si O Si O O O Si Si O Si O Si O O Si O O O Si Si O O O Si Si O Si O Si O Si O Si O Si O O Si O Si O O O O Si O O O O O O O O O O Si O Si O Si O O O O O Si O Hf Hf O Hf O O O O O O Hf O Hf Hf O Hf O Hf O O O O O Hf Hf Hf O O Hf O Hf O O O O Hf Hf O O O Hf O O O Hf O O Hf O O O Hf O O O O O O Hf O Hf O O O Hf O O Hf O O Hf O Be Be O Be Be O O Ge O O O Ge O Be O O Be O", "tags": "111010011010001111101001000000111001010101100100101101010011110010001110222112122122121111221112111212121121212122121122212221212111212212121221111111111111111111", "positions_angstrom": [[2.492, 6.004, 10.08], [3.248, 0.904, 12.228], [4.67, 0.497, 9.93], [3.048, 6.274, 8.523], [5.523, 7.42, 12.826], [3.704, 4.766, 6.057], [3.866, 1.414, 7.568], [3.552, 10.457, 10.96], [9.142, 9.033, 12.441], [5.513, 8.206, 5.443], [7.086, 5.25, 12.24], [8.765, 9.824, 6.375], [5.03, 0.634, 8.385], [2.208, 0.648, 5.619], [0.07, 9.072, 11.659], [4.62, 6.909, 15.327], [5.635, 7.016, 9.117], [6.671, 9.669, 12.323], [8.509, 1.459, 9.842], [8.962, 6.721, 6.567], [0.891, 7.682, 11.543], [8.94, 5.704, 7.846], [10.147, 10.12, 5.531], [1.827, 6.346, 11.559], [7.987, 1.631, 8.362], [7.657, 6.452, 5.596], [0.04, 3.918, 9.004], [5.44, 9.821, 7.493], [5.764, 9.775, 5.886], [8.961, 4.293, 8.643], [2.326, 10.057, 9.997], [5.71, 8.551, 11.674], [0.694, 1.402, 9.125], [3.611, 1.467, 5.967], [2.461, 5.691, 5.454], [8.38, 7.246, 15.284], [8.666, 0.412, 7.565], [7.909, 4.654, 13.48], [1.766, 6.825, 7.701], [0.959, 10.309, 9.182], [6.324, 6.992, 7.64], [8.208, 4.714, 9.976], [0.358, 3.649, 12.281], [6.371, 1.542, 8.435], [6.106, 6.777, 6.035], [6.721, 3.034, 11.065], [8.414, 3.063, 7.713], [5.112, 5.533, 5.631], [10.348, 9.575, 10.116], [1.471, 6.856, 6.092], [6.252, 8.046, 10.216], [4.186, 9.068, 11.506], [4.819, 0.511, 5.291], [2.942, 6.496, 12.756], [8.879, 8.308, 6.972], [5.744, 5.536, 9.886], [3.632, 4.993, 7.678], [3.628, 3.132, 5.645], [0.822, 5.198, 12.103], [9.711, 2.852, 11.259], [7.947, 9.677, 13.337], [3.278, 8.99, 14.188], [1.202, 9.896, 6.037], [1.726, 8.403, 5.558], [6.796, 4.607, 10.768], [1.096, 9.805, 7.642], [4.09, 7.516, 8.721], [7.354, 10.024, 5.559], [7.4, 3.277, 14.244], [1.505, 3.027, 11.124], [0.389, 2.695, 10.012], [10.402, 6.494, 5.825], [4.148, 9.419, 22.275], [9.405, 9.414, 22.287], [5.295, 0.666, 22.709], [3.001, 9.409, 18.548], [2.078, 2.666, 17.095], [0.369, 2.414, 20.891], [4.579, 4.106, 15.125], [5.621, 5.918, 20.89], [5.291, 4.169, 22.704], [1.795, 4.202, 19.059], [4.144, 5.916, 22.275], [8.151, 2.414, 20.704], [5.775, 0.666, 17.126], [1.486, 0.666, 21.173], [7.174, 4.197, 18.769], [9.449, 2.615, 14.892], [4.301, 0.6, 18.552], [0.542, 7.322, 17.39], [0.372, 9.416, 20.892], [8.146, 5.918, 20.704], [10.403, 3.941, 15.908], [1.797, 7.567, 19.084], [4.35, 4.167, 19.173], [1.481, 7.665, 21.169], [8.197, 6.051, 18.541], [3.345, 2.449, 18.643], [6.889, 7.62, 19.042], [2.855, 0.671, 22.648], [0.867, 0.862, 17.091], [0.048, 7.66, 22.702], [3.267, 5.839, 18.644], [5.291, 7.666, 22.706], [0.86, 10.124, 12.603], [1.454, 9.252, 17.21], [8.109, 0.666, 22.666], [5.593, 7.731, 17.066], [4.146, 2.416, 22.277], [1.848, 0.688, 19.012], [2.894, 5.913, 20.686], [7.778, 8.595, 14.589], [1.482, 4.164, 21.17], [2.9, 9.427, 20.687], [5.15, 2.725, 17.374], [5.626, 9.419, 20.896], [8.441, 2.225, 18.426], [9.456, 7.82, 18.563], [2.852, 4.167, 22.643], [9.403, 2.412, 22.287], [0.366, 5.913, 20.887], [6.87, 9.427, 17.108], [8.106, 7.667, 22.66], [6.736, 4.167, 21.186], [0.048, 4.163, 22.705], [2.513, 0.537, 15.532], [2.899, 2.414, 20.686], [8.091, 5.923, 14.442], [2.852, 7.668, 22.638], [7.031, 0.736, 18.972], [8.221, 9.41, 18.616], [10.331, 2.631, 18.103], [9.4, 5.912, 22.286], [4.37, 9.464, 16.671], [8.105, 4.165, 22.66], [8.155, 9.424, 20.705], [1.852, 0.886, 13.632], [0.052, 0.663, 22.707], [4.229, 7.716, 18.549], [6.741, 0.667, 21.19], [9.438, 4.085, 13.283], [5.625, 2.416, 20.896], [6.736, 7.667, 21.187], [7.935, 2.071, 16.583], [4.693, 5.392, 15.775], [6.852, 1.757, 14.357], [0.761, 2.607, 13.532], [3.377, 9.763, 15.473], [8.14, 2.428, 10.898], [7.974, 0.734, 13.884], [9.54, 0.286, 18.126], [0.783, 4.095, 17.464], [5.599, 1.45, 15.246], [10.014, 5.426, 18.019], [5.086, 5.598, 17.351], [4.005, 7.494, 13.705], [1.896, 5.737, 17.09], [5.024, 2.864, 15.732], [10.452, 0.971, 15.356], [9.899, 7.469, 15.763], [5.559, 4.164, 18.113], [7.512, 6.845, 16.677]]}, "structure_after_r2SCAN": {"cell_angstrom": [10.5, 10.5, 28.0], "elements": "O O O Si O Si O Si O O O Si Si O Si O Si O O Si O O O Si Si O O O Si Si O Si O Si O Si O Si O Si O O Si O Si O O O O Si O O O O O O O O O O Si O Si O Si O O O O O Si O Hf Hf O Hf O O O O O O Hf O Hf Hf O Hf O Hf O O O O O Hf Hf Hf O O Hf O Hf O O O O Hf Hf O O O Hf O O O Hf O O Hf O O O Hf O O O O O O Hf O Hf O O O Hf O O Hf O O Hf O Be Be O Be Be O O Ge O O O Ge O Be O O Be O", "tags": "111010011010001111101001000000111001010101100100101101010011110010001110222112122122121111221112111212121121212122121122212221212111212212121221111111111111111111", "positions_angstrom": [[2.51, 5.992, 10.071], [3.249, 0.896, 12.207], [4.669, 0.499, 9.928], [3.048, 6.274, 8.523], [5.561, 7.442, 12.76], [3.704, 4.766, 6.057], [3.866, 1.414, 7.568], [3.549, 10.449, 10.936], [9.127, 8.981, 12.326], [5.513, 8.206, 5.443], [7.136, 5.308, 12.216], [8.765, 9.824, 6.375], [5.03, 0.634, 8.385], [2.208, 0.648, 5.619], [0.074, 9.053, 11.589], [4.716, 6.995, 15.226], [5.635, 7.013, 9.104], [6.663, 9.715, 12.269], [8.494, 1.468, 9.847], [8.962, 6.721, 6.567], [0.903, 7.675, 11.498], [8.94, 5.704, 7.846], [10.147, 10.12, 5.531], [1.855, 6.354, 11.533], [7.987, 1.631, 8.362], [7.657, 6.452, 5.596], [0.04, 3.918, 9.004], [5.44, 9.821, 7.493], [5.764, 9.775, 5.886], [8.961, 4.293, 8.643], [2.312, 10.044, 10.0], [5.73, 8.574, 11.61], [0.708, 1.399, 9.102], [3.611, 1.467, 5.967], [2.461, 5.691, 5.454], [8.546, 7.302, 15.142], [8.666, 0.412, 7.565], [7.999, 4.684, 13.407], [1.766, 6.825, 7.701], [0.961, 10.308, 9.162], [6.324, 6.992, 7.64], [8.207, 4.673, 9.982], [0.437, 3.648, 12.219], [6.371, 1.542, 8.435], [6.106, 6.777, 6.035], [6.755, 3.046, 11.154], [8.414, 3.063, 7.713], [5.112, 5.533, 5.631], [10.337, 9.564, 10.061], [1.471, 6.856, 6.092], [6.275, 8.067, 10.168], [4.188, 9.058, 11.479], [4.819, 0.511, 5.291], [2.971, 6.523, 12.725], [8.879, 8.308, 6.972], [5.752, 5.542, 9.897], [3.632, 4.993, 7.678], [3.628, 3.132, 5.645], [0.88, 5.202, 12.104], [9.777, 2.819, 11.237], [7.981, 9.693, 13.217], [3.261, 9.015, 14.137], [1.202, 9.896, 6.037], [1.726, 8.403, 5.558], [6.796, 4.61, 10.779], [1.096, 9.805, 7.642], [4.09, 7.516, 8.721], [7.354, 10.024, 5.559], [7.493, 3.308, 14.181], [1.569, 3.056, 11.056], [0.431, 2.695, 9.978], [10.402, 6.494, 5.825], [4.404, 9.49, 22.104], [9.661, 9.486, 22.116], [5.55, 0.737, 22.538], [3.232, 9.491, 18.363], [2.252, 2.763, 16.935], [0.624, 2.485, 20.719], [4.773, 4.211, 14.944], [5.876, 5.989, 20.719], [5.547, 4.24, 22.533], [2.014, 4.285, 18.894], [4.4, 5.987, 22.103], [8.406, 2.486, 20.533], [6.012, 0.776, 16.93], [1.742, 0.737, 21.001], [7.385, 4.264, 18.606], [9.54, 2.609, 14.771], [4.527, 0.691, 18.365], [0.756, 7.405, 17.19], [0.627, 9.487, 20.721], [8.402, 5.989, 20.532], [10.492, 3.922, 15.808], [2.024, 7.619, 18.903], [4.566, 4.245, 19.012], [1.736, 7.736, 20.997], [8.413, 6.132, 18.37], [3.563, 2.533, 18.458], [7.125, 7.7, 18.896], [3.11, 0.742, 22.476], [1.046, 0.943, 16.967], [0.304, 7.732, 22.531], [3.475, 5.919, 18.462], [5.546, 7.738, 22.534], [0.83, 10.112, 12.551], [1.648, 9.321, 17.073], [8.365, 0.738, 22.494], [5.777, 7.819, 16.874], [4.401, 2.487, 22.106], [2.08, 0.766, 18.847], [3.149, 5.984, 20.514], [7.841, 8.623, 14.489], [1.738, 4.235, 20.999], [3.155, 9.498, 20.516], [5.346, 2.825, 17.186], [5.882, 9.49, 20.724], [8.632, 2.287, 18.297], [9.672, 7.9, 18.362], [3.107, 4.239, 22.472], [9.658, 2.483, 22.116], [0.622, 5.984, 20.716], [7.06, 9.511, 16.961], [8.361, 7.738, 22.489], [6.992, 4.238, 21.015], [0.303, 4.234, 22.533], [2.656, 0.618, 15.469], [3.154, 2.485, 20.515], [8.253, 5.952, 14.352], [3.107, 7.739, 22.466], [7.243, 0.796, 18.845], [8.422, 9.478, 18.447], [10.523, 2.711, 18.02], [9.656, 5.984, 22.115], [4.562, 9.546, 16.492], [8.36, 4.237, 22.489], [8.41, 9.495, 20.533], [1.858, 0.847, 13.59], [0.308, 0.734, 22.536], [4.452, 7.798, 18.383], [6.996, 0.739, 21.018], [9.511, 4.083, 13.205], [5.881, 2.488, 20.725], [6.991, 7.738, 21.016], [8.031, 2.022, 16.483], [4.862, 5.474, 15.629], [6.942, 1.802, 14.14], [0.835, 2.599, 13.463], [3.511, 9.846, 15.362], [8.172, 2.448, 10.901], [8.072, 0.763, 13.732], [9.745, 0.364, 18.008], [0.959, 4.16, 17.308], [5.714, 1.514, 15.053], [10.232, 5.514, 17.86], [5.298, 5.672, 17.19], [4.037, 7.553, 13.616], [2.093, 5.797, 16.902], [5.199, 2.959, 15.54], [10.572, 0.968, 15.257], [10.076, 7.547, 15.578], [5.761, 4.248, 17.941], [7.702, 6.921, 16.546]]}, "run_times": ["melt and quench of 2 cells with the learned potential PET-MAD, 64 runs (162 atoms): 2,275 to 5,627 s each on 4 vCPUs (AMD EPYC, Intel Xeon).", "r²SCAN relaxation, 128 runs (162 atoms): 109 to 960 s each on 16 vCPUs (AMD EPYC, Intel Xeon).", "HSE06 single point, 4 runs (162 atoms): 334 to 816 s each on 16 vCPUs (AMD EPYC, Intel Xeon)."]}